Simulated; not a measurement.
{"title": "The residual resistivity of CuAl2 (θ phase) with Mo on sites of Al, 6.2 for each 100 of all its sites, which is 9% of its Al sites", "composition, at.%": {"Cu": 33.3, "Al": 60.5, "Mo": 6.2}, "the perfect crystal": "CuAl2 (θ phase), I4/mcm (140)", "series": ["The residual resistivity of CuAl2 (θ phase) with Mo on sites of Al", "The residual resistivity of CuAl2 (θ phase) with defects, about 6 for each 100 of all the crystal's sites", "The residual resistivity of aluminides with Mo on sites of Al, about 6 for each 100 of all the crystal's sites"], "method": "The Kubo–Greenwood formula, summed by our own script on the levels and velocities of plane-wave PAW DFT in VASP 6.6.1, in r²SCAN, PBEsol and LDA, all on structures that PBEsol relaxed at 400 eV on 2×2×2 k-points. Each method has one self-consistent run on each cell, on 8 other inequivalent k-points, at 400 eV, with a Gaussian smearing of 0.1 eV and the PBE PAW datasets Al, Cu and Mo. The runs have no spin, and no moments were tried. A periodic cell conducts perfectly by itself, so each one's conductivity, as a mean over directions, was summed with an added scattering rate η of 0.1 to 0.5 eV (a Lorentzian's half width), and fitted to 1/(ρ + aη) + cη. The result is the cells' mean ρ, and the extrapolation is our own. The atoms are at rest, so it leaves out phonons, as well as grain boundaries, surfaces, spin–orbit coupling and localisation beyond the cell.", "structures found by": "Three supercells of different shapes each had 70 Cu and 140 Al sites. In each, 13 random Al atoms were replaced by Mo. Each cell was shaken and relaxed on the learned potential PET-MAD, and PBEsol then relaxed its atoms and its cell. The disorder is frozen in, and wasn't annealed. We didn't calculate whether the crystal would hold so much, or would hold it in this form, so a real film may instead have other defects, clusters or a second phase.", "our tests": "We compared about 680 of our results with about 3 defects for each 100 sites, in PBEsol, with the dilute limit by another method and program, which they needn't match exactly. In hosts with ample carriers, about 530 defects with no spin gave a median of 0.99 times that limit, with four fifths between 0.78 and 1.22 times, and all between 0.3 and 2.5. Another 70 weak scatterers, whose limit is under 5 µΩ·cm, gave 0.8 to 2.3 times, and 34 that were run with spin 0.2 to 1.9. In semimetals and other hosts with few carriers, 46 gave 0.1 to 3.3 times. That leaves out the cases that we call unresolved and ten whose guests lay in another place, and no larger amount was compared. The functionals share these errors, so their spread is no bound on them.", "lab check": "This method narrowly passed its lab check on crystals. r²SCAN (or PBEsol, for three with moments) was off by a factor of 1.32 on average, where our limit for passing is 1.35, against the measured residual resistivities of 21 crystals with 2 to 26% of vacancies or solutes. It gave 0.6 to 1.3 times the measured value, but 3.5 times for one nitride whose perfect crystal is unstable. It put in the right order all ten pairs that differ only in amount, and whose measured values differ by over 20%. None had interstitials or exchanged atoms, and none was of NiAl, TiN, Ru, Mo, Rh or Ir.", "results": {"r²SCAN": {"the residual resistivity, in µΩ·cm": 95.7, "the same from each cell alone, µΩ·cm": [91.5, 104, 91.5], "the same from η of 0.2 to 0.6 eV, µΩ·cm": 96.3, "the same for the perfect crystal, which should give zero, µΩ·cm": 0.8, "states at the Fermi level, per eV and atom": 0.35, "the perfect crystal's states there": 0.29}, "PBEsol": {"the residual resistivity, in µΩ·cm": 90.5, "the same from each cell alone, µΩ·cm": [87.7, 98.9, 85.0], "the same from η of 0.2 to 0.6 eV, µΩ·cm": 91.3, "the same for the perfect crystal, which should give zero, µΩ·cm": 0.7, "states at the Fermi level, per eV and atom": 0.38, "the perfect crystal's states there": 0.31}, "LDA": {"the residual resistivity, in µΩ·cm": 89.2, "the same from each cell alone, µΩ·cm": [86.6, 97.3, 83.9], "the same from η of 0.2 to 0.6 eV, µΩ·cm": 90.0, "the same for the perfect crystal, which should give zero, µΩ·cm": 0.7, "states at the Fermi level, per eV and atom": 0.38, "the perfect crystal's states there": 0.31}}, "the methods' range, as % of their mean": 7, "the resistivity over the number of defects for each 100 of all the sites, µΩ·cm": {"r²SCAN": 15, "PBEsol": 15, "LDA": 14}, "each element's rough share of the states at the Fermi level within the atoms' spheres, in r²SCAN, %": {"Cu": 38, "Al": 24, "Mo": 38}, "the relaxed cells, in PBEsol": {"density, g/cm³": 5.05, "the perfect crystal's density, g/cm³": 4.49, "swelling over the perfect crystal with as many sites, % by volume (unsure by 0.5 points or more)": -1.3, "the largest principal strain of any cell against the perfect crystal, at equal volumes, % (unsure by up to 2 points)": 1.7, "rms move of the atoms from their sites, Å": 0.16, "shortest and typical distance from an atom of the first element to the nearest of the second, Å": {"Mo–Mo": [2.28, 3.91], "Mo–Cu": [2.58, 2.67], "Mo–Al": [2.51, 2.58], "Cu–Cu": [2.31, 2.37], "Cu–Al": [2.38, 2.49], "Al–Al": [2.57, 2.71]}}, "the first cell": {"vectors, Å": [[-12.041, -5.994, 4.741], [-6.0, 11.946, -4.741], [-3.038, -9.021, -11.958]], "atoms, Å": [["Al", -17.25, -2.16, -9.53], ["Al", -15.83, -5.05, -9.5], ["Al", -17.02, -3.99, -7.16], ["Al", -14.15, 0.82, -11.89], ["Al", -13.05, -2.26, -11.92], ["Al", -14.04, -1.06, -9.59], ["Al", -5.16, -8.13, -9.56], ["Al", -10.07, -0.98, -11.97], ["Al", -11.05, 1.83, -12.12], ["Al", -13.84, -4.7, -7.09], ["Al", -13.07, -10.02, -4.79], ["Al", -13.02, -8.08, -7.19], ["Al", -14.13, -7.03, -4.82], ["Al", -11.07, -2.07, -9.59], ["Al", -10.09, -7.06, -7.17], ["Al", -10.09, -5.03, -9.65], ["Al", -11.18, -4.0, -7.28], ["Al", -8.14, 0.86, -11.99], ["Al", -6.91, -3.84, -9.55], ["Al", -6.85, -2.07, -11.93], ["Al", -8.08, -0.91, -9.58], ["Al", -8.2, -5.07, -7.2], ["Al", -13.02, 1.98, -9.51], ["Al", -7.0, -8.13, -7.18], ["Al", -8.09, -7.05, -4.74], ["Al", -4.91, -1.93, -9.78], ["Al", -4.09, -6.98, -7.19], ["Al", -4.04, -5.06, -9.53], ["Al", -5.21, -3.88, -7.18], ["Al", -11.17, -8.12, -4.82], ["Al", -16.02, -0.91, -7.14], ["Al", -16.06, 0.81, -9.54], ["Al", -17.21, 1.96, -7.15], ["Al", -13.99, 1.0, -7.13], ["Al", -13.03, -2.14, -7.23], ["Al", -14.04, -0.98, -4.64], ["Al", -11.13, 3.91, -9.48], ["Al", -9.87, -0.82, -7.26], ["Al", -10.09, 0.98, -9.5], ["Al", -2.15, -5.08, -7.12], ["Al", -7.05, 1.96, -9.54], ["Al", -7.01, 3.84, -11.9], ["Al", -8.14, 4.98, -9.5], ["Al", -10.63, -1.62, -4.78], ["Al", -9.99, -7.01, -2.43], ["Al", -10.09, -5.12, -4.82], ["Al", -11.25, -4.01, -2.32], ["Al", -7.9, 0.99, -6.98], ["Al", -7.15, -3.85, -4.78], ["Al", -7.1, -1.93, -7.05], ["Al", -17.17, -2.12, -4.76], ["Al", -3.89, -0.9, -7.24], ["Al", -15.94, -5.1, -4.88], ["Al", -5.08, 2.02, -7.18], ["Al", -5.17, -2.04, -4.75], ["Al", -10.22, 4.83, -7.04], ["Al", -4.04, -5.05, -4.78], ["Al", -5.15, -3.92, -2.43], ["Al", -13.92, -4.88, -2.5], ["Al", -19.08, 1.94, -4.76], ["Al", -13.1, -8.07, -2.42], ["Al", -2.07, -0.89, -4.77], ["Al", -17.13, 3.82, -4.74], ["Al", -16.06, -0.94, -2.43], ["Al", -15.99, 0.87, -4.68], ["Al", -17.05, 1.97, -2.35], ["Al", -8.08, -5.03, -2.41], ["Al", -13.05, 1.93, -4.73], ["Al", -13.99, 4.81, -4.85], ["Al", -13.03, -2.07, -2.38], ["Al", -13.9, -0.97, -0.11], ["Al", -9.69, -0.91, -2.34], ["Al", -10.05, 1.03, -4.86], ["Al", -11.08, 2.05, -2.44], ["Al", -8.2, 6.77, -7.13], ["Al", -6.98, 3.88, -7.11], ["Al", -8.03, 4.89, -4.7], ["Al", -11.1, -2.12, -0.05], ["Al", -16.08, 4.98, -2.4], ["Al", -10.06, -5.08, -0.02], ["Al", -11.19, -4.03, 2.29], ["Al", -7.73, 1.01, -2.46], ["Al", -7.05, -3.92, -0.06], ["Al", -7.91, -1.04, -0.12], ["Al", -5.0, 4.11, -4.76], ["Al", -3.92, -1.02, -2.35], ["Al", -3.87, 1.12, -4.79], ["Al", -5.06, 2.07, -2.35], ["Al", -2.04, 1.04, -2.46], ["Al", -7.05, 8.01, -4.75], ["Al", -1.02, -2.08, -2.37], ["Al", -2.03, -1.17, 0.16], ["Al", -14.17, 6.88, -2.39], ["Al", -12.94, 1.97, -0.15], ["Al", -13.01, 3.83, -2.45], ["Al", -17.15, -3.99, -11.96], ["Al", -5.1, -2.11, -0.06], ["Al", -10.14, 4.87, -2.43], ["Al", -10.07, 6.71, -4.75], ["Al", -11.2, 7.94, -2.35], ["Al", -14.07, -5.05, -11.87], ["Al", -12.94, -9.98, -9.61], ["Al", -9.77, 0.89, -0.02], ["Al", -14.04, -6.97, -9.57], ["Al", -8.14, 6.82, -2.34], ["Al", -6.96, 3.86, -2.35], ["Al", -11.08, -4.09, -11.95], ["Al", -17.14, 3.85, 0.05], ["Al", -3.83, 5.21, -2.34], ["Al", -15.84, 0.9, -0.1], ["Al", -7.72, -1.07, -14.35], ["Al", -10.99, -8.04, -9.7], ["Al", -16.11, -1.05, -11.95], ["Al", -10.1, -11.07, -9.58], ["Al", -11.18, -10.01, -7.21], ["Al", -8.01, -4.94, -11.91], ["Al", -7.02, -10.11, -9.56], ["Al", -3.93, 0.92, 0.02], ["Al", -8.21, -6.98, -9.6], ["Al", -16.87, -7.94, -9.44], ["Al", -4.08, -7.07, -11.95], ["Al", -12.98, -2.04, 2.27], ["Al", -5.01, -4.0, -11.97], ["Al", -14.18, -11.17, -7.19], ["Al", -19.16, -4.15, -9.58], ["Al", -19.13, -2.17, -11.94], ["Al", -14.18, -12.99, -4.81], ["Cu", -17.91, -5.98, -8.38], ["Cu", -6.04, 0.03, -10.79], ["Cu", -15.18, -3.02, -10.75], ["Cu", -15.14, -2.9, -8.36], ["Cu", -12.19, -0.21, -13.12], ["Cu", -12.07, -0.03, -10.75], ["Cu", -15.03, -9.1, -6.02], ["Cu", -15.13, -9.05, -3.6], ["Cu", -12.04, -6.09, -8.37], ["Cu", -12.09, -6.03, -5.97], ["Cu", -8.97, -2.92, -10.79], ["Cu", -9.04, -3.01, -8.42], ["Cu", -9.1, -9.08, -6.0], ["Cu", -15.17, 2.86, -8.37], ["Cu", -6.16, -6.01, -8.38], ["Cu", -6.13, -5.95, -6.0], ["Cu", -18.13, -0.1, -8.32], ["Cu", -18.1, -0.09, -5.93], ["Cu", -15.06, -2.89, -5.94], ["Cu", -15.11, -3.07, -3.63], ["Cu", -12.05, -0.08, -8.36], ["Cu", -12.1, -0.16, -5.99], ["Cu", -9.1, 2.97, -10.74], ["Cu", -9.03, 2.94, -8.35], ["Cu", -12.08, -6.08, -3.63], ["Cu", -12.03, -6.13, -1.23], ["Cu", -9.17, -3.06, -6.05], ["Cu", -9.24, -3.16, -3.59], ["Cu", -6.0, -0.05, -8.42], ["Cu", -5.84, 0.0, -6.01], ["Cu", -6.07, -5.95, -3.64], ["Cu", -12.09, 6.0, -5.96], ["Cu", -3.12, -2.98, -5.96], ["Cu", -3.02, -3.02, -3.59], ["Cu", -6.1, 5.92, -8.29], ["Cu", -6.09, 6.03, -5.92], ["Cu", -15.17, 2.88, -5.98], ["Cu", -15.12, 2.94, -3.57], ["Cu", -15.13, -2.91, -1.26], ["Cu", -3.07, 3.19, -3.55], ["Cu", -11.99, -0.08, -3.56], ["Cu", -11.78, -0.03, -1.23], ["Cu", -9.0, 2.96, -5.97], ["Cu", -8.97, 2.89, -3.56], ["Cu", -12.07, -6.09, 1.16], ["Cu", -12.14, -6.05, 3.57], ["Cu", -9.08, -3.07, -1.21], ["Cu", -9.07, -3.01, 1.18], ["Cu", -5.74, 0.08, -3.62], ["Cu", -5.87, -0.04, -1.18], ["Cu", -9.06, 8.82, -5.95], ["Cu", -9.17, 8.77, -3.56], ["Cu", -15.07, 3.04, -1.18], ["Cu", -17.87, -6.02, -10.78], ["Cu", -12.18, 5.99, -3.57], ["Cu", -12.11, 5.91, -1.18], ["Cu", -11.89, 0.03, 1.16], ["Cu", -14.98, -9.12, -8.41], ["Cu", -9.01, 2.92, -1.19], ["Cu", -12.06, -6.08, -10.77], ["Cu", -5.97, 6.08, -3.54], ["Cu", -9.02, -2.98, -13.16], ["Cu", -12.16, -12.09, -8.4], ["Cu", -12.13, -12.06, -5.99], ["Cu", -8.99, -9.11, -10.74], ["Cu", -9.07, -9.08, -8.36], ["Cu", -3.01, 3.03, -1.18], ["Cu", -6.04, -6.02, -10.74], ["Cu", -9.11, 2.87, -15.48], ["Cu", -9.07, 2.92, -13.12], ["Mo", -15.53, -6.65, -7.19], ["Mo", -12.91, -3.85, -9.62], ["Mo", -9.79, 0.4, -14.34], ["Mo", -12.45, -3.42, -4.79], ["Mo", -11.3, 2.17, -7.12], ["Mo", -8.01, -0.88, -4.65], ["Mo", -12.93, 3.76, -7.17], ["Mo", -14.17, 0.77, -2.34], ["Mo", -13.04, -3.88, -0.02], ["Mo", -11.21, 3.74, -4.67], ["Mo", -6.71, 2.26, -4.81], ["Mo", -7.01, -2.01, -2.61], ["Mo", -9.73, -6.81, -11.95]]}, "run_times": ["relaxations with the learned potential PET-MAD, and not DFT, 4 runs (210 atoms): 43 to 55 s each on 4 vCPUs (AMD EPYC, Intel Xeon).", "PBEsol relaxation, in VASP, 7 runs (210 atoms): 405 to 7,399 s each on 32 vCPUs (AMD EPYC, Intel Xeon).", "r²SCAN single point with optical matrix elements, in VASP, 6 runs (210 atoms): 1,344 to 3,293 s each on 32 vCPUs (AMD EPYC, Intel Xeon).", "PBEsol single point with optical matrix elements, in VASP, 6 runs (210 atoms): 1,406 to 2,369 s each on 32 vCPUs (AMD EPYC, Intel Xeon).", "LDA single point with optical matrix elements, in VASP, 6 runs (210 atoms): 1,351 to 1,854 s each on 32 vCPUs (AMD EPYC, Intel Xeon)."]}